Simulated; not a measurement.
{"formula": "ZrNiZn2", "space_group": "Pmmn", "property": "optical response and colour of a metal", "method": {"name": "r²SCAN", "program": "dft", "known_error": "In our tests on 21 metals, its reflectance near 633 nm missed the measured one by 4 percentage points in the median, but by 19 to 28 in copper, TiN and AuAl₂, and in an earlier test by 38 in VN."}, "notes": ["The spectrum is that of independent particles, without local fields or spin–orbit coupling. The free electrons' damping isn't calculated, but taken as 0.1 eV. The transitions between bands are smeared by 0.1 eV, and their lifetimes, which would smooth peaks and dips, are left out.", "A reflectance is a flat surface's at normal incidence, and the colour is that of its mirror reflection in daylight. They and ε are means over polarisations. The film is free-standing and has that mean ε, and the sunlight is AM1.5G. The sphere is far smaller than the wavelength, and a value for a range is a mean over photon energy.", "The lowest plasmon is taken as the first energy at which ε₁ rises through zero with an ε₂ under 2, or under 5 if that zero is sharp. The strongest peak of energy loss can lie far higher. Over 8 eV ε₁ often grazes zero, so the plasmon can be many eV wide, and another zero could have counted. Its energy hasn't been tested against measurement."], "values": {"unscreened_plasma_energy_of_free_electrons_eV": 4.08, "least_unscreened_plasma_energy_over_polarisations_eV": 3.37, "polarisation_of_plasmon_and_onset": "along b", "lowest_plasmon_eV": 15.03, "interband_onset_eV": null, "reflectance_percent": {"450 nm": 46, "550 nm": 53, "633 nm": 53, "650 nm": 54}, "permittivity_at_633_nm": {"ε1": -2.2, "ε2": 15}, "interband_ε2": {"0.5 eV": 94, "0.75 eV": 65, "1 eV": 41, "1.25 eV": 27, "1.5 eV": 19, "2 eV": 15, "3 eV": 11, "5 eV": 9.1}, "plasmonic_quality_−ε1/ε2_at_633_nm": 0.14, "colour_CIELAB": {"L*": 77, "a*": -2, "b*": 6, "C*": 6}, "sunlight_absorbed_by_an_opaque_piece_percent": 39, "daylight_through_a_10_nm_film_percent": 29, "width_of_hyperbolic_range_eV": 0.0, "absorption_of_a_small_sphere_in_water_um2_per_um3": {"400 to 700 nm": 20, "700 to 1350 nm": 5.6}, "mean_interband_ε2_from_800_to_2500_nm": 46}, "structure": {"origin_choice": 2, "cell": {"a": 4.061, "b": 5.322, "c": 5.621}, "sites": [["Zr", "2a", 0.25, 0.25, 0.0767], ["Ni", "2b", 0.25, 0.75, 0.2351], ["Zn", "4e", 0.25, 0.4998, 0.6266]], "relaxed_in": "r²SCAN", "starting_structure": "a calculated one from the Alexandria database"}, "ground_state": {"method": "r²SCAN", "program": "dft", "energy_above_hull_meV_per_atom": 36, "magnetic_order": "none"}, "notes_on_the_results": {"notes": ["The free electrons' plasma energy is 4.08 eV (4.4 along a, 4.4 along b and 3.4 along c). The plasmon is given for light polarised along b, where the crystal conducts best. That polarisation's ε₁ first rises through zero at 3.29 eV, but with an ε₂ of 7.7 that is too damped to count as a plasmon. The lowest zero that is sharp, or has little loss, is the plasmon at 15.03 eV.", "Up to 8 eV, the mean ε₂ of the transitions between bands has a local peak of 12 at 4.2 eV. For light polarised along b, the ε₂ of the transitions between bands is already over 1 at 0.3 eV, the lowest energy that is looked at, so no onset is given. A clear window, in which it stays under 1 just above the plasmon, is looked for only where the plasmon lies under 5 eV.", "At 633 nm, by axis, ε is 2.9 + 18i along a, −3.2 + 12i along b and −6.2 + 16i along c. Depending on the polarisation, it reflects 49% along a, 51% along b and 59% along c, a contrast of 10 points.", "The absorption of a small sphere of it in water has no strong, clear peak between 0.5 and 5 eV, but rises to 59 μm² per μm³ by 5 eV. The sphere's plasmon needs ε₁ near −3.5 and a small ε₂.", "From 2.52 eV to 3.29 eV, ε₁ is negative for one polarisation and positive for another, and that is the widest of several such stretches. But to count as hyperbolic it has to be larger in size than ε₂ in both, and no such range is 0.05 eV wide. Within that stretch it comes nearest at 3.04 eV, where ε is 0.58 + 13i along a, −1.5 + 8.6i along b and 2.0 + 11i along c.", "The remaining notes are on the crystal's structure and ground state.", "Another structure of this formula, one from Alexandria in space group Cmcm, lies 13 meV per atom below the crystal."]}, "run_times": {"this_property": ["r²SCAN single point with independent-particle optics (8 atoms, 480 k-points, 240-point k-mesh for the optics, 114 bands, k·p interpolation between the k-points): 2.0 min on 4 vCPUs (Intel Xeon)."]}}